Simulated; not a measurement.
{"formula": "BaRhIn4", "space_group": "Pmma", "property": "barrier to an atom's migration", "of": {"atom": "In", "mechanism": "interstitial", "path": "the easiest that leads in all three directions"}, "method": {"name": "r²SCAN in a supercell, on paths from nudged elastic bands in the learned potential PET-MAD", "program": "The DFT code, with UPET 0.3.1 and ASE 3.30 for the paths", "known_error": ""}, "notes": ["The barrier is the least energy, above the lowest form of one isolated interstitial, at which the hops that were found join into one network in three directions. The energy to make the interstitial, its binding to other defects, and zero-point motion are left out.", "The supercell has 48 atoms and repeats every 11.8 Å, with the crystal's lattice held. The interstitial is neutral, since the crystal is a metal.", "The potential's own figures and the hops' lengths come from structures that the learned potential PET-MAD relaxed and DFT didn't. The potential was trained on r²SCAN.", "The limiting hop is that of DFT's path, and needn't be the one that sets the potential's own barrier.", "An element's sites are numbered in the order in which the structure lists them.", "The search follows a limited number of forms and hops, and can miss a lower path.", "Fixed settings of the search for hops, unless a run says otherwise: BFGS relaxes the defect's forms to 0.015 eV/Å or for 150 steps, whichever comes first. Each hop is first relaxed halfway along, in up to 5 of the roomiest ways past the atoms in between. Only hops that may bear on a barrier, and a few more, get a band, by one of those ways. Another way gets one only if its middle lies below that band's top, so a lower way can be missed. A band starts with 5 to 9 images between its ends, and has springs of 1 eV/Å² and the improved tangent. FIRE moves it to 0.3 eV/Å or for 25 steps, and then, with its top image climbing and looser limits for the others, to 0.04 eV/Å or for 80 steps. A band that passes a resting place is split there. A top image that hasn't settled is then moved on its own, by BFGS. A hop is given up if its ends relax to other places, if over 0.12 eV/Å is left on its top image, or if an atom jumps over 2.2 Å between images. In a larger cell BFGS relaxes each form and saddle to 0.01 eV/Å or for 110 steps, with a saddle kept from moving along its unstable mode, or along its band if none is found. It counts as lost there if its fastest atom's distance to one of its 4 nearest neighbours changes by over 0.3 Å. Any band still running 120 minutes into the search is stopped, and so is any relaxation at 180 minutes.", "Fixed settings of the denser bands in PET-MAD: up to 12 hops that still have no saddle, and may decide the easiest path or the barrier that was asked for, get such bands from two starts, and keep the lower. Those have 7 to 35 images between their ends, whatever number the run has set, and springs of 5 eV/Å². FIRE moves them whole for up to 250 steps, and only then do their top images climb, by BFGS. They are given up 220 minutes into the search, and in this potential the search's other two limits on time are 180 minutes longer than usual.", "Fixed settings of DFT's correction of a hop: it takes up to 10 quasi-Newton steps, which start from the potential's force constants and move no atom over 0.2 Å. They end once the next is predicted to change the energy by under 0.02 eV, or 0.06 after the last that is allowed, and that change is added. A saddle whose first forces reach 0.15 eV/Å (rms) is also tested by a step off it, if any step is left."], "caution": "Some of these results are doubtful; see the notes after them.", "structure": {"cell": {"a": 8.698, "b": 4.42, "c": 7.994}, "sites": [["Ba", "2e", 0.25, 0, 0.3955], ["Rh", "2e", 0.25, 0, 0.8215], ["In", "2a", 0, 0, 0], ["In", "2f", 0.25, 0.5, 0.0565], ["In", "4j", 0.0691, 0.5, 0.7083]], "relaxed_in": "r²SCAN", "starting_structure": "a calculated one, made by putting other elements into a structure from the Materials Project or the Crystallography Open Database and relaxing it with the learned potential PET-OMat"}, "values": {"barrier_in_all_three_directions_eV": 0.42, "hops_calculated_in_DFT": [{"between": "form A and form C", "length_Å": 1.52, "direction": "in the ac plane", "saddle_above_the_lowest_form_eV": 0.12}, {"between": "form C and form C", "length_Å": 1.44, "direction": "in the ac plane", "saddle_above_the_lowest_form_eV": 0.16}, {"between": "form A and form D", "atoms_move_by_Å": [2.4, 1.2], "saddle_above_the_lowest_form_eV": 0.22}, {"between": "form B and form D", "atoms_move_by_Å": [2.27, 1.34, 1.2], "saddle_above_the_lowest_form_eV": 0.22}, {"between": "form D and form D", "atoms_move_by_Å": [2.32, 2.32, 1.2, 1.2], "saddle_above_the_lowest_form_eV": 0.42}, {"between": "form D and form D", "atoms_move_by_Å": [2.61, 2.32, 1.2, 1.2], "saddle_above_the_lowest_form_eV": 0.42}, {"between": "form D and form D", "atoms_move_by_Å": [2.17, 1.37, 1.37], "saddle_above_the_lowest_form_eV": 0.59}], "energy_above_the_lowest_form_eV": {"form A": 0.0, "form B": 0.0, "form C": 0.04, "form D": 0.12}, "neighbours_of_the_atom_that_moves_farthest": {"at_the_limiting_saddle": "6 In at 2.66 to 3.09 Å and 2 Rh at 3.10 Å", "nearest_other_atom_there": "Ba at 3.68 Å"}, "by_the_learned_potential_alone": {"barrier_in_all_three_directions_without_size_correction_eV": 0.65, "energies_along_the_limiting_hop_without_size_correction_eV": [0.28, 0.46, 0.69, 0.72, 0.67, 0.46, 0.28], "limiting_hop_bows_by_Å": 0.2}}, "ground_state": {"method": "r²SCAN", "program": "dft", "energy_above_hull_meV_per_atom": 17, "magnetic_order": "none"}, "notes_on_the_results": {"notes": ["As the potential relaxes it in this supercell, without DFT, the interstitial can rest in several forms. Form A is at (0.04, 0.00, 0.24), with 1 Rh at 2.63 Å, 5 In at 2.77 to 3.13 Å and 1 Ba at 3.04 Å. Form B, which is 0.01 eV higher, is a pair of In atoms 2.68 Å apart, in place of one on a site of In1. Form C, which is 0.19 eV higher, is at (0.02, 0.00, 0.59), with 1 Rh at 2.70 Å, 4 In at 2.76 to 3.21 Å and 2 Ba at 3.08 Å. Form D, which is 0.28 eV higher, is a pair of In atoms 2.58 Å apart, in place of one on a site of In3.", "The barrier isn't corrected for the strain between the defect and its periodic copies, which is often worth 0.1 eV. The potential's correction, from a cell of 288 atoms (20.2 Å), wasn't applied, since the potential misses r²SCAN's energy for a form or saddle here by over 0.2 eV. With the larger cell's energies, the potential's own barrier would go from 0.65 to 0.54 eV. No elastic band was run there, and its forms and saddles were only relaxed again, so one of them may have turned into another.", "On the potential's interstitial and saddle, r²SCAN found forces of 0.06 eV/Å (rms). Relaxing them in r²SCAN moved atoms by up to 0.09 Å. That took 1 step for the interstitial and 1 step for the saddle.", "Of 33 candidate hops, the potential has a finished band for 24. The search dropped 3 of the 33 beforehand, for lying over about 5 eV halfway or for sliding to another resting place. With no correction for the cell's size, it has the limiting hop's top at 0.72 eV. The lowest hops that this calculation left to the potential are one from form A to form B, of 1.34 Å in the ac plane, with its top at 0.02 eV; one from form B to form C, in which 3 atoms move together, by 2.70, 2.44 and 1.34 Å, at 0.27 eV; one from form A to form B, in which 3 atoms move together, by 2.68, 2.44 and 1.34 Å, at 0.28 eV. Those with no finished band include one from form D to form D, in which 3 atoms move, by 2.14, 1.20 and 1.20 Å, whose roughly relaxed middle lies at 0.58 eV.", "The easiest path, which crosses the crystal along c, takes 0.13 eV with a size correction, by a calculation that rests partly on structures which only the potential relaxed.", "In the supercell the potential has 0.27 eV for the saddle that limits its own easiest path, and on the same structures, with no atom moved, a second potential, PET-OMat, has 0.15 eV."]}, "run_times": {"this_property": ["The learned potential PET-MAD, relaxations and nudged elastic bands for an interstitial's hops, then single points of the smaller cell in PET-OMat (49 atoms, at least 24 paths, minima and saddles relaxed again with 289 atoms): 53 min on 16 vCPUs (AMD EPYC).", "The learned potential PET-MAD, finite-difference Hessian to precondition DFT's steps, 11 runs (49 atoms): 29 to 50 s each on 4 vCPUs, summing to 7.0 min.", "r²SCAN single point, 22 runs (49 atoms, 4×4×4 k-mesh): 52 s to 2.1 min each on 16 vCPUs (AMD EPYC), summing to 31 min.", "Together these used 23 vCPU-hours."]}}